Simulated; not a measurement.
{"material": "SrZrO₃/PbZr₀.₂₅Hf₀.₇₅O₃ on Ba₀.₅Pb₀.₅ZrO₃(001)", "family": "junctions of perovskite oxides", "design": {"substrate": "Ba0.5Pb0.5ZrO3", "face": "001", "first": "SrZrO3", "second": "PbZr0.25Hf0.75O3"}, "junction": "SrZrO₃/PbZr₀.₂₅Hf₀.₇₅O₃ on Ba₀.₅Pb₀.₅ZrO₃(001)", "structure": "perovskite", "substrate": "Ba₀.₅Pb₀.₅ZrO₃", "face": "(001)", "method": {"program": "dft", "version": "0.2.0 for most permittivities and relaxations of superlattices", "settings": "PAW at 520 eV. Each layer is relaxed in r²SCAN as a strained bulk crystal. Its band edges are those of a dielectric-dependent hybrid, which is PBE0 with its share of exact exchange set once to the inverse of the layer's electronic permittivity in r²SCAN. r²SCAN adds the shifts from a finer k-mesh and from spin–orbit coupling. The potentials at the atoms of an r²SCAN superlattice line up the two layers, whose middles are held while the interfaces relax, and the barriers are the mean of its two interfaces'."}, "check_against_measurements": {"summary": "The barrier for holes was compared with five measured junctions (Schafranek et al., 2011; Treske et al., 2015; Baniecki et al., 2017; Kim et al., 2019; Hoffmann et al., 2026), which are too few for a verdict. Two of the five are photoemission values that their authors think 0.3 and 0.4 eV too small, and two more junctions were left out since laboratories disagree. Its mean error was 0.58 eV in a value, more than the measured values' mean size of 0.34 eV, and 0.43 eV in a change between two junctions, which beats predicting no change (0.73 eV) only through one of the five. Two barriers calculated as 1.1 eV were measured as 0.16 and 0.30 eV, and one calculated as −0.54 eV as 0.15 eV. HSE06, which hadn't been chosen beforehand, did better on the same five, with 0.37 eV in a value and 0.16 eV in a change. The barrier for electrons did worse than predicting no change, with a mean error of 1.2 eV on six junctions, whose values were derived from valence offsets and gaps, or from tunnelling fits that their authors call underestimates (Kim et al., 2017 and 2019; Cho et al., 2021). Alloys and the gaps are unchecked.", "properties": {"barrier for holes": {"bar": "missed, with too few cases, an error in a change of 0.43 eV, against a bar of 0.35 and 0.73 for predicting no change, and an error in a value of 0.58 eV, against a bar of 0.17", "least_change_taken_as_resolved": "0.75 eV"}}, "failed": {"barrier for electrons": "an error in a change of 0.83 eV, against a bar of 0.13 and 0.27 for predicting no change"}}, "warnings": "An alloy is one small ordered cell, the interfaces are undoped, and the atoms don't vibrate. Whether a layer could be grown, or would relax its strain, separate or take another structure, is untested. Each bulk layer keeps a centre of inversion, so a ferroelectric is calculated unpolarised. The superlattice's free planes can polarise. In five junctions with a titanate, barring their moves in the plane changed the r²SCAN line-up by up to 0.05 eV. Relaxed in the DFT code's r²SCAN, eleven alloys' lattice constants lay from 0.1% below to 0.8% above the interpolated ones, so an alloy's strains can be out by that much. Two B cations in equal amounts are in rock-salt order, whose gap may be far from a random alloy's. The layers share an AO plane at one interface and a BO₂ plane at the other, and the barriers are the mean of the two. Those planes leave no charge even where the cations' valences differ, so any electron gas is left out.", "definitions": "The barrier for electrons is the second layer's conduction edge less the first's, and that for holes is the first's valence edge less the second's. Of the four methods, the last is the result, and the only one that the check against measurements speaks of. The substrate only sets the lattice in the plane. Strain is positive under tension, against a lattice that in an alloy is interpolated linearly between calculated ones.", "barriers_from_the_first_layer_into_the_second_eV": {"r²SCAN": {"electrons": -0.983, "holes": -0.58}, "HSE06": {"electrons": -1.152, "holes": -0.872}, "dielectric-dependent hybrid": {"electrons": -1.326, "holes": -1.166}, "that hybrid with spin–orbit coupling": {"electrons": -1.647, "holes": -1.157}}, "calculated_alignment": "straddling (type I)", "layers": [{"material": "SrZrO₃", "is_an_ordered_model_of_an_alloy": false, "strains_along_the_cell_vectors_in_the_plane_percent": [1.45, 1.45], "principal_strains_in_the_plane_percent": [1.45, 1.45], "strain_along_the_growth_percent": -0.99, "mean_bonds_A": {"Zr–O": 2.112}, "mean_B_O_B_angles_degrees": {"in the plane": 157.9, "across the plane": 154.0}, "electronic_permittivity_r2scan": 4.25, "share_of_exact_exchange": 0.235, "orbitals_of_the_edges_r2scan": {"valence": {"O 2p": 0.984, "Zr 5s": 0.005, "Sr 5s": 0.005}, "conduction": {"O 2p": 0.019, "Zr 4d": 0.971, "Sr 5s": 0.007}}, "gap_eV": {"r²SCAN": 4.235, "HSE06": 5.264, "dielectric-dependent hybrid": 5.883, "that hybrid with spin–orbit coupling": 5.866}, "structure_before_relaxing_A": {"symbols": ["O", "O", "O", "O", "O", "O", "O", "O", "O", "O", "O", "O", "Zr", "Zr", "Zr", "Zr", "Sr", "Sr", "Sr", "Sr"], "cell": [[5.896, 0.0, 0.0], [0.0, 5.896, 0.0], [0.0, 0.0, 8.149532]], "positions": [[1.3266, 1.6214, -0.203724], [4.2746, 1.3266, 0.203724], [1.6214, 4.5694, -0.203724], [4.5694, 4.2746, 0.203724], [0.294821, 0.0, 2.037383], [2.653179, 2.948, 2.037383], [1.3266, 1.6214, 4.27849], [4.2746, 1.3266, 3.871043], [1.6214, 4.5694, 4.27849], [4.5694, 4.2746, 3.871043], [-0.294821, 0.0, 6.112149], [3.242821, 2.948, 6.112149], [0.0, 0.0, 0.0], [2.948, 2.948, 0.0], [0.0, 0.0, 4.074766], [2.948, 2.948, 4.074766], [2.948, 0.0, 2.037383], [0.0, 2.948, 2.037383], [2.948, 0.0, 6.112149], [0.0, 2.948, 6.112149]]}, "structure_after_relaxing_A": {"symbols": ["O", "O", "O", "O", "O", "O", "O", "O", "O", "O", "O", "O", "Zr", "Zr", "Zr", "Zr", "Sr", "Sr", "Sr", "Sr"], "cell": [[5.896, 0.0, 0.0], [0.0, 5.896, 0.0], [0.0, 0.0, 8.138624]], "positions": [[1.304591, 1.645291, 7.811184], [4.252591, 1.302709, 0.327439], [1.643409, 4.593291, 7.811184], [4.591409, 4.250709, 0.327439], [0.457872, 0.108232, 2.034656], [2.490128, 3.056232, 2.034656], [1.304591, 1.645291, 4.396751], [4.252591, 1.302709, 3.741872], [1.643409, 4.593291, 4.396751], [4.591409, 4.250709, 3.741872], [5.438128, -0.108232, 6.103968], [3.405872, 2.839768, 6.103968], [0.0, 0.0, -0.0], [2.948, 2.948, -0.0], [0.0, 0.0, 4.069312], [2.948, 2.948, 4.069312], [2.985626, -0.161818, 2.034656], [-0.037626, 2.786182, 2.034656], [2.910374, 0.161818, 6.103968], [0.037626, 3.109818, 6.103968]]}}, {"material": "PbZr₀.₂₅Hf₀.₇₅O₃", "is_an_ordered_model_of_an_alloy": true, "strains_along_the_cell_vectors_in_the_plane_percent": [1.27, 1.27], "principal_strains_in_the_plane_percent": [1.27, 1.27], "strain_along_the_growth_percent": -1.17, "mean_bonds_A": {"Zr–O": 2.111, "Hf–O": 2.098}, "mean_B_O_B_angles_degrees": {"in the plane": 160.9, "across the plane": 157.0}, "electronic_permittivity_r2scan": 5.78, "share_of_exact_exchange": 0.173, "orbitals_of_the_edges_r2scan": {"valence": {"O 2p": 0.774, "Pb 6s": 0.214, "Pb 6p": 0.008}, "conduction": {"O 2s": 0.142, "O 2p": 0.039, "Zr 4d": 0.011, "Hf 5s": 0.007, "Hf 5d": 0.032, "Pb 6p": 0.761}}, "gap_eV": {"r²SCAN": 2.673, "HSE06": 3.241, "dielectric-dependent hybrid": 3.391, "that hybrid with spin–orbit coupling": 3.062}, "structure_before_relaxing_A": {"symbols": ["O", "O", "O", "O", "O", "O", "O", "O", "O", "O", "O", "O", "Zr", "Hf", "Hf", "Hf", "Pb", "Pb", "Pb", "Pb"], "cell": [[5.896, 0.0, 0.0], [0.0, 5.896, 0.0], [0.0, 0.0, 8.170845]], "positions": [[1.3266, 1.6214, -0.204285], [4.2746, 1.3266, 0.204285], [1.6214, 4.5694, -0.204285], [4.5694, 4.2746, 0.204285], [0.29478, 0.0, 2.042711], [2.65322, 2.948, 2.042711], [1.3266, 1.6214, 4.289707], [4.2746, 1.3266, 3.881138], [1.6214, 4.5694, 4.289707], [4.5694, 4.2746, 3.881138], [-0.29478, 0.0, 6.128133], [3.24278, 2.948, 6.128133], [0.0, 0.0, 0.0], [2.948, 2.948, 0.0], [0.0, 0.0, 4.085422], [2.948, 2.948, 4.085422], [2.948, 0.0, 2.042711], [0.0, 2.948, 2.042711], [2.948, 0.0, 6.128133], [0.0, 2.948, 6.128133]]}, "structure_after_relaxing_A": {"symbols": ["O", "O", "O", "O", "O", "O", "O", "O", "O", "O", "O", "O", "Zr", "Hf", "Hf", "Hf", "Pb", "Pb", "Pb", "Pb"], "cell": [[5.896, 0.0, 0.0], [-0.0, 5.896, 0.0], [-0.005296, -0.002109, 8.136934]], "positions": [[1.403019, 1.549779, 7.795038], [4.341048, 1.406913, 0.340396], [1.549656, 4.486978, 7.796538], [4.487684, 4.344112, 0.341896], [0.415009, -0.00037, 2.042315], [2.535529, 2.948441, 2.03592], [1.408092, 1.534644, 4.402284], [4.357852, 1.412443, 3.734205], [1.532852, 4.481449, 4.402729], [4.482612, 4.359247, 3.73465], [5.475695, -0.001739, 6.09462], [3.355175, 2.945451, 6.101014], [-0.0, -0.0, -0.0], [2.948, 2.948, -0.0], [-0.002648, -0.001054, 4.068467], [2.945352, 2.946946, 4.068467], [3.046927, 0.006249, 2.03713], [-0.106425, 2.954624, 2.040105], [2.843776, -0.008358, 6.099804], [0.101129, 2.939267, 6.096829]]}}], "superlattice": {"thicknesses_A": {"PbZr₀.₂₅Hf₀.₇₅O₃": 22.4, "SrZrO₃": 26.5}, "atoms_held": [1, 3, 6, 8, 11, 14, 17, 20, 23, 26, 29, 31, 34, 36, 39, 42, 45, 48, 51, 53, 56, 59, 63, 66, 70, 73, 76, 79, 82, 85, 89, 92, 95, 98, 102, 105, 108, 111, 115, 118], "structure_before_relaxing_A": {"symbols": ["O", "O", "O", "O", "O", "O", "O", "O", "O", "O", "O", "O", "O", "O", "O", "O", "O", "O", "O", "O", "O", "O", "O", "O", "O", "O", "O", "O", "O", "O", "O", "O", "O", "Zr", "Zr", "Zr", "Hf", "Hf", "Hf", "Hf", "Hf", "Hf", "Hf", "Hf", "Pb", "Pb", "Pb", "Pb", "Pb", "Pb", "Pb", "Pb", "Pb", "Pb", "Pb", "O", "O", "O", "O", "O", "O", "O", "O", "O", "O", "O", "O", "O", "O", "O", "O", "O", "O", "O", "O", "O", "O", "O", "O", "O", "O", "O", "O", "O", "O", "O", "O", "O", "O", "O", "O", "O", "O", "O", "Zr", "Zr", "Zr", "Zr", "Zr", "Zr", "Zr", "Zr", "Zr", "Zr", "Zr", "Zr", "Zr", "Sr", "Sr", "Sr", "Sr", "Sr", "Sr", "Sr", "Sr", "Sr", "Sr", "Sr", "Sr", "Sr"], "cell": [[5.896, 0.0, 0.0], [-0.0, 5.896, 0.0], [-0.014564, -0.0058, 48.827096]], "positions": [[1.393751, 1.546088, 48.4852], [1.403019, 1.549779, 7.795038], [1.397723, 1.54767, 15.931972], [4.335752, 1.404804, 8.47733], [4.330456, 1.402695, 16.614264], [1.540388, 4.483287, 48.4867], [1.549656, 4.486978, 7.796538], [1.54436, 4.484869, 15.933472], [4.482388, 4.342003, 8.47883], [4.477092, 4.339894, 16.615764], [0.415009, 5.89563, 2.042315], [0.409713, 5.893521, 10.179249], [0.404417, 5.891412, 18.316183], [2.535529, 2.948441, 2.03592], [2.530233, 2.946332, 10.172854], [2.524937, 2.944223, 18.309788], [1.408092, 1.534644, 4.402284], [1.402796, 1.532535, 12.539218], [1.3975, 1.530426, 20.676152], [4.357852, 1.412443, 3.734205], [4.352556, 1.410334, 11.871139], [4.34726, 1.408225, 20.008073], [1.532852, 4.481449, 4.402729], [1.527556, 4.47934, 12.539663], [1.52226, 4.477231, 20.676597], [4.482612, 4.359247, 3.73465], [4.477316, 4.357138, 11.871584], [4.47202, 4.355029, 20.008518], [5.475695, 5.894261, 6.09462], [5.470399, 5.892152, 14.231554], [3.355175, 2.945451, 6.101014], [3.349879, 2.943342, 14.237948], [3.344583, 2.941233, 22.374882], [0.0, -0.0, -0.0], [5.890704, 5.893891, 8.136934], [5.885408, 5.891782, 16.273868], [2.942704, 2.945891, 8.136934], [2.937408, 2.943782, 16.273868], [5.893352, 5.894946, 4.068467], [5.888056, 5.892837, 12.205401], [5.88276, 5.890728, 20.342335], [2.945352, 2.946946, 4.068467], [2.940056, 2.944837, 12.205401], [2.93476, 2.942728, 20.342335], [3.046927, 0.006249, 2.03713], [3.041631, 0.00414, 10.174064], [3.036335, 0.002031, 18.310998], [5.789575, 2.954624, 2.040105], [5.784279, 2.952515, 10.177039], [5.778983, 2.950406, 18.313973], [2.843776, 5.887642, 6.099804], [2.83848, 5.885533, 14.236738], [0.101129, 2.939267, 6.096829], [0.095833, 2.937158, 14.233763], [0.090537, 2.935049, 22.370697], [1.290027, 1.639491, 24.083785], [1.290027, 1.639491, 32.222409], [1.290027, 1.639491, 40.361033], [4.238027, 1.296909, 24.738664], [4.238027, 1.296909, 32.877288], [4.238027, 1.296909, 41.015912], [4.252591, 1.302709, 0.327439], [1.628845, 4.587491, 24.083785], [1.628845, 4.587491, 32.222409], [1.628845, 4.587491, 40.361033], [4.576845, 4.244909, 24.738664], [4.576845, 4.244909, 32.877288], [4.576845, 4.244909, 41.015912], [4.591409, 4.250709, 0.327439], [0.443308, 0.102432, 26.445881], [0.443308, 0.102432, 34.584505], [0.443308, 0.102432, 42.723129], [2.475564, 3.050432, 26.445881], [2.475564, 3.050432, 34.584505], [2.475564, 3.050432, 42.723129], [1.290027, 1.639491, 28.807976], [1.290027, 1.639491, 36.9466], [1.290027, 1.639491, 45.085224], [4.238027, 1.296909, 28.153097], [4.238027, 1.296909, 36.291721], [4.238027, 1.296909, 44.430345], [1.628845, 4.587491, 28.807976], [1.628845, 4.587491, 36.9466], [1.628845, 4.587491, 45.085224], [4.576845, 4.244909, 28.153097], [4.576845, 4.244909, 36.291721], [4.576845, 4.244909, 44.430345], [5.423564, 5.781968, 22.376569], [5.423564, 5.781968, 30.515193], [5.423564, 5.781968, 38.653817], [5.423564, 5.781968, 46.792441], [3.391308, 2.833968, 30.515193], [3.391308, 2.833968, 38.653817], [3.391308, 2.833968, 46.792441], [5.881436, 5.8902, 24.411225], [5.881436, 5.8902, 32.549849], [5.881436, 5.8902, 40.688473], [2.933436, 2.9422, 24.411225], [2.933436, 2.9422, 32.549849], [2.933436, 2.9422, 40.688473], [2.948, 2.948, 0.0], [5.881436, 5.8902, 28.480537], [5.881436, 5.8902, 36.619161], [5.881436, 5.8902, 44.757785], [2.933436, 2.9422, 28.480537], [2.933436, 2.9422, 36.619161], [2.933436, 2.9422, 44.757785], [2.971062, 5.728382, 26.445881], [2.971062, 5.728382, 34.584505], [2.971062, 5.728382, 42.723129], [5.84381, 2.780382, 26.445881], [5.84381, 2.780382, 34.584505], [5.84381, 2.780382, 42.723129], [2.89581, 0.156018, 22.376569], [2.89581, 0.156018, 30.515193], [2.89581, 0.156018, 38.653817], [2.89581, 0.156018, 46.792441], [0.023062, 3.104018, 30.515193], [0.023062, 3.104018, 38.653817], [0.023062, 3.104018, 46.792441]]}, "structure_after_relaxing_A": {"symbols": ["O", "O", "O", "O", "O", "O", "O", "O", "O", "O", "O", "O", "O", "O", "O", "O", "O", "O", "O", "O", "O", "O", "O", "O", "O", "O", "O", "O", "O", "O", "O", "O", "O", "Zr", "Zr", "Zr", "Hf", "Hf", "Hf", "Hf", "Hf", "Hf", "Hf", "Hf", "Pb", "Pb", "Pb", "Pb", "Pb", "Pb", "Pb", "Pb", "Pb", "Pb", "Pb", "O", "O", "O", "O", "O", "O", "O", "O", "O", "O", "O", "O", "O", "O", "O", "O", "O", "O", "O", "O", "O", "O", "O", "O", "O", "O", "O", "O", "O", "O", "O", "O", "O", "O", "O", "O", "O", "O", "O", "Zr", "Zr", "Zr", "Zr", "Zr", "Zr", "Zr", "Zr", "Zr", "Zr", "Zr", "Zr", "Zr", "Sr", "Sr", "Sr", "Sr", "Sr", "Sr", "Sr", "Sr", "Sr", "Sr", "Sr", "Sr", "Sr"], "cell": [[5.896, 0.0, 0.0], [0.0, 5.896, 0.0], [-0.014564, -0.0058, 48.827096]], "positions": [[1.322781, 1.587339, 48.436536], [1.403019, 1.549779, 7.795038], [1.416001, 1.511723, 15.940364], [4.335752, 1.404804, 8.47733], [4.29536, 1.351071, 16.555728], [1.593889, 4.535488, 48.43605], [1.549656, 4.486978, 7.796538], [1.523247, 4.448092, 15.944296], [4.482388, 4.342003, 8.47883], [4.512605, 4.288737, 16.560596], [0.291573, 5.704072, 2.022442], [0.409713, 5.893521, 10.179249], [0.302618, 5.716911, 18.334719], [2.655289, 2.75655, 2.025121], [2.530233, 2.946332, 10.172854], [2.623208, 2.778854, 18.320014], [1.469781, 1.448722, 4.355058], [1.402796, 1.532535, 12.539218], [1.395928, 1.521034, 20.67504], [4.327265, 1.351063, 3.804737], [4.352556, 1.410334, 11.871139], [4.257471, 1.300476, 20.135919], [1.476508, 4.396992, 4.353862], [1.527556, 4.47934, 12.539663], [1.549191, 4.495306, 20.699976], [4.515459, 4.297597, 3.801419], [4.477316, 4.357138, 11.871584], [4.532315, 4.2709, 20.109333], [5.507128, 5.738854, 6.08783], [5.470399, 5.892152, 14.231554], [3.330193, 2.79945, 6.097946], [3.349879, 2.943342, 14.237948], [3.341446, 2.84913, 22.384311], [0.013236, 0.069143, -0.052585], [5.890704, 5.893891, 8.136934], [5.875008, 5.929213, 16.258894], [2.942704, 2.945891, 8.136934], [2.946365, 2.975598, 16.257776], [5.889764, 5.954544, 4.070606], [5.888056, 5.892837, 12.205401], [5.894295, 5.959409, 20.378889], [2.953388, 3.006655, 4.077064], [2.940056, 2.944837, 12.205401], [2.919507, 3.000282, 20.370803], [3.025785, 0.317859, 2.034065], [3.041631, 0.00414, 10.174064], [3.016966, 0.290212, 18.333108], [5.81433, 3.263403, 2.0332], [5.784279, 2.952515, 10.177039], [5.787077, 3.249433, 18.328113], [2.855228, 6.138871, 6.086345], [2.83848, 5.885533, 14.236738], [0.087393, 3.191092, 6.082313], [0.095833, 2.937158, 14.233763], [0.044906, 3.151498, 22.387676], [1.318364, 1.619945, 24.133851], [1.290027, 1.639491, 32.222409], [1.291691, 1.638162, 40.35281], [4.247529, 1.301889, 24.748444], [4.238027, 1.296909, 32.877288], [4.239564, 1.299076, 41.01052], [4.210746, 1.236998, 0.186261], [1.642779, 4.598776, 24.114699], [1.628845, 4.587491, 32.222409], [1.626864, 4.586212, 40.352858], [4.565705, 4.264645, 24.779663], [4.576845, 4.244909, 32.877288], [4.574897, 4.247088, 41.010544], [4.631089, 4.184928, 0.185684], [0.443811, 0.100303, 26.457498], [0.443308, 0.102432, 34.584505], [0.447448, 0.103871, 42.709466], [2.475226, 3.052348, 26.457638], [2.475564, 3.050432, 34.584505], [2.470648, 3.051816, 42.709572], [1.291607, 1.640746, 28.815543], [1.290027, 1.639491, 36.9466], [1.281153, 1.651038, 45.060156], [4.240182, 1.29939, 28.160109], [4.238027, 1.296909, 36.291721], [4.232939, 1.295082, 44.415903], [1.629278, 4.588815, 28.816345], [1.628845, 4.587491, 36.9466], [1.636432, 4.5992, 45.060092], [4.578975, 4.245796, 28.163328], [4.576845, 4.244909, 36.291721], [4.580857, 4.242882, 44.415785], [5.446452, 5.758112, 22.386217], [5.421008, 5.783715, 30.51996], [5.423564, 5.781968, 38.653817], [5.43203, 5.769376, 46.766276], [3.393915, 2.834872, 30.519746], [3.391308, 2.833968, 38.653817], [3.380374, 2.821488, 46.767055], [5.885545, 5.894918, 24.42968], [5.881436, 5.8902, 32.549849], [5.881311, 5.890647, 40.680633], [2.944835, 2.944379, 24.428844], [2.933436, 2.9422, 32.549849], [2.933181, 2.942623, 40.680784], [2.931961, 3.017648, -0.050822], [5.881476, 5.890785, 28.489281], [5.881436, 5.8902, 36.619161], [5.885655, 5.897488, 44.735157], [2.935389, 2.94346, 28.487876], [2.933436, 2.9422, 36.619161], [2.927989, 2.94957, 44.735718], [2.970013, 5.731256, 26.453874], [2.971062, 5.728382, 34.584505], [2.971007, 5.729453, 42.711624], [5.850721, 2.783067, 26.457535], [5.84381, 2.780382, 34.584505], [5.843067, 2.781487, 42.711711], [2.913915, 0.160707, 22.381708], [2.895826, 0.157704, 30.51877], [2.89581, 0.156018, 38.653817], [2.910049, 0.186063, 46.769689], [0.02389, 3.105278, 30.518278], [0.023062, 3.104018, 38.653817], [0.006925, 3.133599, 46.769416]]}}, "run_times": ["r²SCAN relaxation of a strained layer in the DFT code, 4 runs (20 atoms): 39 to 239 s each on 16 vCPUs (Intel Xeon).", "r²SCAN bands and permittivity of a strained layer in the DFT code, 2 runs (20 atoms): 265 to 314 s each on 16 vCPUs (Intel Xeon).", "r²SCAN, HSE06, dielectric-dependent hybrid and spin–orbit levels of a strained layer in the DFT code, 2 runs (20 atoms): 189 to 517 s each on 16 vCPUs (Intel Xeon).", "r²SCAN relaxation of the superlattice (120 atoms): 762 s on 16 vCPUs (Intel Xeon)."]}